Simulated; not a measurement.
{"formula": "CeGdO2Br2", "space_group": "P4mm", "property": "one free layer's structure and bands, and the energy to peel it off the crystal", "method": {"name": "r²SCAN+rVV10", "program": "dft", "known_error": "Layers with moments or a Hubbard U are all but untested against measurement, and in our tests of r²SCAN+rVV10 on others its exfoliation energies lay within the wide scatter of measurements for three crystals and 35% under the one measurement for a fourth, the gaps of 11 monolayers were on average a fifth narrower than tunnelling spectra give on a substrate (which itself narrows them), and the ionisation energies of three dichalcogenides were within 0.15 eV of the usual values on a substrate, so that with the narrow gaps their affinities came out 0.4 to 0.6 eV too large, while wide-gap BN's ionisation energy was 1.5 eV too small."}, "notes": ["The shortest contact between the crystal's layers is Br–Br.", "The layer was relaxed with about 14 Å of vacuum between its images, keeping its symmetry, and wasn't tested for distortions or unstable vibrations. Its cell is converged to about 0.3% by its stress, with any steps made between relaxations in fixed cells.", "The space group and the ground state are the bulk crystal's, as are the sizes of the errors in the later notes, though their warnings about the method hold for the layer too.", "The remaining notes are on the crystal's structure and ground state.", "r²SCAN leaves the 4f electron of trivalent Ce at the Fermi level, which can make an insulator a metal. A partly filled 4f shell has several states in r²SCAN, and a calculation can end in one that is up to 0.1 eV per atom above the lowest.", "Beside the open 4f shell of trivalent Ce, Eu or Yb, the gap in r²SCAN+rVV10 usually opens at the 4f levels, and was 4 to 8 times too narrow in our tests on five oxides.", "r²SCAN+rVV10 can choose the wrong magnetic order, or give one to a crystal that really has none."], "caution": "Some of these results are doubtful; see the notes after them.", "structure": {"free_layer": {"layer_group_in_its_standard_setting": "p4mm", "cell": {"a": 3.924, "b": 3.939, "gamma": 90.0}, "columns": ["element", "x", "y", "height_Å", "moment_within_its_sphere_μB"], "atoms": [["Ce", 0.5, 0.5, 1.183, 0.93], ["Gd", 0.0, 0.0, -1.208, -6.85], ["O", 0.0, 0.5, -0.072, 0.0], ["O", 0.5, 0.0, -0.056, 0.0], ["Br", 0.5, 0.5, -2.824, 0.01], ["Br", 0.0, 0.0, 2.824, -0.01]], "relaxed_in": "r²SCAN+rVV10"}, "bulk_crystal": {"cell": {"a": 3.986, "c": 7.71}, "sites": [["Ce", "1a", 0, 0, 0], ["Gd", "1b", 0.5, 0.5, 0.3046], ["O", "2c", 0.5, 0, 0.1598], ["Br", "1a", 0, 0, 0.5059], ["Br", "1b", 0.5, 0.5, 0.8013]], "relaxed_in": "r²SCAN+rVV10", "starting_structure": "a calculated one from the Open Quantum Materials Database"}}, "values": {"exfoliation_energy_meV_per_Å2": 20.5, "exfoliation_energy_meV_per_atom": 54, "layer_band_gap_eV": null, "layer_thickness_between_outermost_nuclei_Å": 5.65, "layer_strain_when_freed_percent": {"least": -1.4, "greatest": -1.3}, "layer_spacing_in_the_crystal_Å": 7.71, "shortest_contact_between_layers_Å": 3.62}, "ground_state": {"method": "r²SCAN+rVV10", "program": "dft", "energy_above_hull_meV_per_atom": 12, "magnetic_order": "ferrimagnetic", "kind_of_order_is_decided_in_this_method": false}, "notes_on_the_results": {"notes": ["Those differ slightly, which adds to the error of any difference between the runs, and can by itself fail a check.", "The layer's electrons settled in another state when its bands were calculated, so no gap is given.", "The free layer keeps the order of spins that it has within the crystal, which may differ from the crystal's as a whole, and no other was tried.", "The layer keeps about the crystal's gap, which suggests that its f electrons fill the same orbitals. If they don't, the exfoliation energy may be far off.", "The remaining notes are on the crystal's structure and ground state.", "The magnetic order is undecided, since the lowest states are too close to rank with confidence.", "The gap depends on the order: in r²SCAN+rVV10 and on the same k-points, another state, with opposed spins and no net moment, has a gap that is 0.16 eV wider."]}, "run_times": {"this_property": ["r²SCAN+rVV10 single point, 3 runs (12 atoms, 160 k-points, spin-polarised): 19 to 35 s each on 16 vCPUs (AMD EPYC), summing to 75 s.", "r²SCAN+rVV10 single point, 2 runs (spin-polarised, cell with vacuum): 54 s (6 atoms, 64 k-points) and 1.9 min (12 atoms, 32 k-points) on 16 vCPUs (AMD EPYC).", "r²SCAN+rVV10 single point (6 atoms, 64 k-points, spin-polarised, cell with vacuum): 71 s on 4 vCPUs (Intel Xeon).", "r²SCAN+rVV10 relaxation in a fixed cell, 9 runs (12 atoms, 32 k-points, spin-polarised, cell with vacuum): from 2.2 min (5 steps) to 3.6 min (7 steps) on 16 vCPUs, summing to 27 min.", "Together these used 8.3 vCPU-hours."]}}